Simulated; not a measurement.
{"case": "Sb in place of Ge or Si at the interface of C49-TiSi₂(010) on Si₀.₅Ge₀.₅(001)", "method": "The results below are calculated by density functional theory, and not measured. Each follows the name of its functional. The learned potential PET-MAD relaxed 333 starting structures. From its lowest, undistorted sites and displacements of the best, r²SCAN in our DFT code (PAW, 500 eV, Gaussian smearing of 0.1 eV) relaxed 33 to 0.02 eV/Å on a shifted 3×3 k-mesh, and gave the listed sites' values on 5×5. The slab has a dipole correction. Its two ends are held, at the distance that PET-MAD's relaxation or else the clean cell gave, unless r²SCAN's stress across it was over 0.3 GPa and so reset that. HSE06, also in our DFT code, ran on the whole cell at r²SCAN's structures. Its value is its difference from r²SCAN on 3×3, added to r²SCAN's. Taking that on 2×2 instead moves the energies and shifts that are given by up to 0.03 eV. For 5 of HSE06's sites our DFT code warned that a state with a gap or unpaired electrons might lie lower, which wasn't pursued. Band edges are the bulk crystal's in the same functional, placed in the cell by the potential at its atoms. For the lower density, only each region's lowest site, and any undistorted rival of a distorted one, were relaxed again by r²SCAN in a wider cell, with spin where they had it and values on 3×3. The meshes leave a change of under about 0.03 eV between the densities unresolved. A site has spin only where a moment is given. Nothing has spin–orbit coupling.", "check_against_measurements": "This method failed its check against measurements: r²SCAN missed 14 segregation and partition energies at silicides and germanides by 0.46 eV (root mean square), against 0.28 eV for guessing zero, though nearly all of those rest on one study each and about half weren't at equilibrium. Its shifts at the lowest site missed 22 measured changes in the effective barrier, mostly at unknown densities of dopant, by 0.26 eV, against 0.29 eV for guessing no change, and had the right sign for only 11 of the 15 that were 0.1 eV or more. No measurement tested the segregation energy from the semiconductor's interior, which site is lowest, the barriers themselves, or any value in HSE06 or at the lower density.", "numerical_checks": "In 24 cases at contacts, r²SCAN single points in VASP came within 0.08 eV of our DFT code's for one segregation energy each and any shift, and a finer k-mesh moved those by up to 0.04 eV. A longer search found no lower site for that energy but for a form of Se in Si that only a dense sheet can take. A slab thinner by a fifth moved four dopants' energies at one contact by up to 0.07 eV from the semiconductor's interior and 0.13 eV from the metal's.", "limits": "This is one ordered interface at 0 K, with one dopant atom in each cell. It has no steps, dislocations, vacancies, clusters or second phases, which can dominate a real sample, and nothing tests whether so much of the dopant would dissolve.", "interface": "Calculated figures here are r²SCAN's, unless another method is named. C49-TiSi₂ (space group Cmcm, with a = 3.53, b = 13.52 and c = 3.57 Å before straining) is laid with its (010) face on Si₀.₅Ge₀.₅(001), and its [1 0 1] direction along the semiconductor's [2 1 0]. The semiconductor has r²SCAN's own lattice, and the contact is strained to fit it, by −1.0% both along that direction and across it, with a shear strain of 0.5%. That leaves it under a mean compression of 2.8 GPa, which a relaxed film lacks. That stress raises a dopant's energy inside the contact by about 0.09 eV for each 5 Å³ that it adds, and does the opposite for one that shrinks the crystal. This orientation was picked because it fits a small cell, and needn't be the one in which a real film grows. The SiGe is an ordered stand-in for the random alloy, in which every atom has two Si and two Ge neighbours. The Si₀.₅Ge₀.₅ ends in a plane of 2 Si and 2 Ge, with 1 bond between those atoms. The next plane has 5 Si, and the one over it 5 Ti. The bonds from the semiconductor to the contact, up to 1.2 times the sum of the covalent radii, are 3 Ge–Si of 2.45 to 2.68 Å, 2 Si–Si of 2.37 to 2.39 Å, 2 Si–Ti of 2.64 to 2.83 Å and 2 Ge–Ti of 2.68 to 2.81 Å. The slab has 29 Å of the semiconductor under 17 Å of the contact. The contact's far face is held on the strained crystal's sites, and is bare. Hydrogen closes every bond of the semiconductor's far face. The learned potential PET-MAD searched over where each crystal ends and how the two lie, with single atoms of Ti and Si added or removed, and r²SCAN relaxed 10 of its lowest structures. The lowest of those was taken. Short anneals with that potential then found no lower arrangement of the same atoms, and in r²SCAN another is only 0.16 eV higher. The search may have missed a lower structure, and kept only abrupt ones, so any mixing or further reaction of the two crystals is left out. The structure wasn't compared with a measured one.", "definitions": "The segregation energy is that of the cell with Sb on the lowest site found at the interface, less that with it on the lowest found in one side's interior, both in place of Ge or Si. It is negative where the dopant prefers the interface, which reaches from about 4.0 Å under the boundary to 4.6 Å over it. The boundary is the height at which Si₀.₅Ge₀.₅, below, meets C49-TiSi₂. The energies in sites count from that lowest site at the interface. Every cell is neutral and has one dopant, so in an interior too the dopants form a sheet. Its carriers can pass to the other side, 1 to 2 nm away, so that reference isn't a bulk crystal's at a set Fermi level. The shift is the doped cell's barrier for electrons less the clean cell's, from the electrostatic potential at the deep atoms of each side, so that it includes any band bending in the first 1 to 2 nm. The barrier for holes changes by as much the other way. A barrier lies between the Fermi level and a band edge of bulk Si₀.₅Ge₀.₅, and is negative where the Fermi level is in that band. Sb was also tried in place of Ti or as an interstitial, with DFT only where the potential put that near the lowest. Sites that replace different atoms are compared at the chemical potentials that the crystals Si, Ge and TiSi₂ set.", "warnings": ["Some of these results are doubtful; see the notes after them."], "dopant_density_in_1e14_per_cm2": 1.62, "segregation_energy_eV": {"from the interior of Si₀.₅Ge₀.₅": {"r2SCAN": -1.26, "HSE06": -1.31}, "from the interior of C49-TiSi₂": {"r2SCAN": -1.88, "HSE06": -1.85}}, "electron_barrier_shift_eV": {"r2SCAN": 0.08, "HSE06": 0.12}, "lowest_site_at_the_interface": {"relaxed_in": "r2SCAN", "place": "the first atomic layer of C49-TiSi₂", "sort": "in place of Si", "height_over_the_boundary_A": 0.2, "neighbours": "1 Si at 2.61 Å, 1 Ge at 2.70 Å and 4 Ti at 2.87 to 2.91 Å", "replaces_atom": 118}, "partition_energy_eV": {"inside C49-TiSi₂ less inside Si₀.₅Ge₀.₅": {"r2SCAN": 0.62, "HSE06": 0.54}}, "barriers_eV": {"r2SCAN": {"clean": {"for electrons": 0.39, "for holes": 0.2}, "doped": {"for electrons": 0.47, "for holes": 0.12}}, "HSE06": {"clean": {"for electrons": 0.53, "for holes": 0.4}, "doped": {"for electrons": 0.65, "for holes": 0.28}}}, "at_a_lower_density_in_r2SCAN": {"dopant_density_in_1e14_per_cm2": 0.81, "segregation_energy_eV": {"from the interior of Si₀.₅Ge₀.₅": -1.09, "from the interior of C49-TiSi₂": -1.82}, "electron_barrier_shift_eV": 0.03, "neighbours_at_the_interface": "1 Si at 2.57 Å, 1 Ge at 2.65 Å and 4 Ti at 2.86 to 2.88 Å"}, "sites": [{"relaxed_in": "r2SCAN", "place": "the interior of Si₀.₅Ge₀.₅", "sort": "in place of Si", "height_over_the_boundary_A": -16.2, "neighbours": "2 Si at 2.58 Å and 2 Ge at 2.62 Å", "replaces_atom": 44, "counts_as_the_interface": false, "energy_eV": {"r2SCAN": 1.3}, "raises_the_upper_ends_levels_against_the_lowers_by_eV": {"r2SCAN": 0.55}}, {"relaxed_in": "r2SCAN", "place": "the interior of Si₀.₅Ge₀.₅", "sort": "in place of Ge", "height_over_the_boundary_A": -14.8, "neighbours": "2 Si at 2.58 Å and 2 Ge at 2.62 Å", "replaces_atom": 49, "counts_as_the_interface": false, "energy_eV": {"r2SCAN": 1.26, "HSE06": 1.31}, "raises_the_upper_ends_levels_against_the_lowers_by_eV": {"r2SCAN": 0.52}}, {"relaxed_in": "r2SCAN", "place": "the sixth atomic layer of Si₀.₅Ge₀.₅", "sort": "in place of Si", "height_over_the_boundary_A": -7.8, "neighbours": "2 Si at 2.58 Å and 2 Ge at 2.61 to 2.62 Å", "replaces_atom": 85, "counts_as_the_interface": false, "energy_eV": {"r2SCAN": 1.1}, "raises_the_upper_ends_levels_against_the_lowers_by_eV": {"r2SCAN": 0.46}}, {"relaxed_in": "r2SCAN", "place": "the third atomic layer of Si₀.₅Ge₀.₅", "sort": "in place of Si", "height_over_the_boundary_A": -3.6, "neighbours": "2 Si at 2.58 to 2.59 Å and 2 Ge at 2.64 to 2.65 Å", "replaces_atom": 91, "counts_as_the_interface": true, "energy_eV": {"r2SCAN": 0.72, "HSE06": 0.72}, "electron_barrier_shift_eV": {"r2SCAN": -0.39, "HSE06": -0.45}}, {"relaxed_in": "r2SCAN", "place": "the first atomic layer of Si₀.₅Ge₀.₅", "sort": "in place of Si", "height_over_the_boundary_A": -0.9, "neighbours": "2 Si at 2.57 to 2.61 Å, 1 Ge at 2.61 Å and 1 Ti at 2.82 Å", "replaces_atom": 83, "counts_as_the_interface": true, "energy_eV": {"r2SCAN": 0.22}, "electron_barrier_shift_eV": {"r2SCAN": -0.03}}, {"relaxed_in": "r2SCAN", "place": "the first atomic layer of C49-TiSi₂", "sort": "in place of Si", "height_over_the_boundary_A": 0.2, "neighbours": "1 Si at 2.78 Å, 4 Ti at 2.87 to 2.91 Å and 1 Ge at 2.95 Å", "replaces_atom": 118, "largest_move_of_another_atom_A": 0.7, "counts_as_the_interface": true, "energy_eV": {"r2SCAN": 0.03, "HSE06": 0.06}, "electron_barrier_shift_eV": {"r2SCAN": 0.15, "HSE06": 0.21}}, {"relaxed_in": "r2SCAN", "place": "the first atomic layer of C49-TiSi₂", "sort": "in place of Si", "height_over_the_boundary_A": 0.2, "neighbours": "1 Si at 2.61 Å, 1 Ge at 2.70 Å and 4 Ti at 2.87 to 2.91 Å", "replaces_atom": 118, "counts_as_the_interface": true, "energy_eV": {"r2SCAN": 0.0, "HSE06": 0.0}, "electron_barrier_shift_eV": {"r2SCAN": 0.08, "HSE06": 0.12}}, {"relaxed_in": "r2SCAN", "place": "the first atomic layer of C49-TiSi₂", "sort": "in place of Si", "height_over_the_boundary_A": 0.6, "neighbours": "1 Si at 2.51 Å and 4 Ti at 2.72 to 2.81 Å", "replaces_atom": 100, "moved_off_that_site_A": 0.4, "counts_as_the_interface": true, "energy_eV": {"r2SCAN": 0.1}, "electron_barrier_shift_eV": {"r2SCAN": 0.11}}, {"relaxed_in": "r2SCAN", "place": "the first atomic layer of C49-TiSi₂", "sort": "in place of Si", "height_over_the_boundary_A": 0.6, "neighbours": "1 Ge at 2.58 Å and 4 Ti at 2.71 to 2.80 Å", "replaces_atom": 124, "moved_off_that_site_A": 0.5, "counts_as_the_interface": true, "energy_eV": {"r2SCAN": 0.17}, "electron_barrier_shift_eV": {"r2SCAN": 0.11}}, {"relaxed_in": "r2SCAN", "place": "the interior of C49-TiSi₂", "sort": "in place of Si", "height_over_the_boundary_A": 10.4, "neighbours": "4 Si at 2.62 Å and 4 Ti at 2.71 to 2.73 Å", "replaces_atom": 148, "counts_as_the_interface": false, "energy_eV": {"r2SCAN": 1.88, "HSE06": 1.85}}, {"relaxed_in": "r2SCAN", "place": "the interior of C49-TiSi₂", "sort": "in place of Si", "height_over_the_boundary_A": 10.4, "neighbours": "4 Si at 2.62 Å and 4 Ti at 2.72 Å", "replaces_atom": 147, "counts_as_the_interface": false, "energy_eV": {"r2SCAN": 1.89}}], "change_in_an_electrons_potential_energy": {"about": "In r²SCAN, with the dopant on that lowest site: the median over the other atoms in slices of 4 Å, against the deep atoms of Si₀.₅Ge₀.₅.", "height_over_the_boundary_A": [-29, -26, -22, -18, -13, -10, -6, -2, 3, 7, 10, 14, 17], "eV": [0.0, 0.0, 0.0, 0.0, 0.0, 0.0, 0.0, 0.0, -0.04, -0.07, -0.08, -0.09, -0.09]}, "structures": {"about": "Cartesian positions in Å, both relaxed in r²SCAN. The doped one has the lowest site at the interface, and began as the clean one with that atom replaced. Atoms count from 1.", "cell": [[5.5488, 5.5488, 0.0], [-5.5488, 5.5488, 0.0], [0.0, 0.0, 61.5649]], "boundary_z": 37.86, "held_atoms": [1, 2, 3, 5, 17, 18, 19, 21, 33, 34, 35, 36, 37, 38, 39, 40, 141, 143, 144, 149, 151, 152, 157, 159, 160, 165, 167, 168, 173, 175, 176], "clean": ["Si -1.582 3.877 7.877", "Ge 1.146 6.705 7.832", "Si -0.002 8.294 9.186", "Si -1.340 6.912 10.558", "Ge -2.709 5.556 9.133", "Ge -4.159 4.162 10.533", "Si -0.030 11.051 11.935", "Si -1.361 9.669 13.323", "Ge -2.748 8.291 11.929", "Ge 1.350 1.354 13.316", "Si -0.029 2.739 14.712", "Si 4.187 6.904 16.099", "Ge 2.804 5.519 14.704", "Ge 1.355 4.133 16.095", "Si -0.030 5.520 17.485", "Ge -2.745 2.747 17.486", "Si -1.583 9.426 7.876", "Ge 1.146 1.156 7.832", "Si -0.001 2.745 9.186", "Si -1.340 1.363 10.557", "Ge 2.839 5.557 9.132", "Ge 1.390 4.162 10.533", "Si -0.029 5.502 11.935", "Si -1.361 4.120 13.323", "Ge 2.800 8.291 11.928", "Ge 1.351 6.903 13.316", "Si -0.029 8.288 14.711", "Si -1.362 6.904 16.097", "Ge -2.745 5.518 14.704", "Ge 1.355 9.681 16.096", "Si -0.030 11.068 17.487", "Ge -2.745 8.295 17.484", "H -2.648 2.873 7.648", "H -1.130 4.266 6.517", "H 0.110 5.599 7.601", "H 1.552 7.171 6.435", "H -2.649 8.422 7.647", "H -1.129 9.815 6.517", "H -5.438 5.599 7.603", "H 1.552 1.621 6.434", "Si -1.361 4.136 18.875", "Ge 1.353 6.910 18.874", "Si -0.031 8.298 20.265", "Si -1.362 6.913 21.655", "Ge -2.745 5.525 20.263", "Ge 1.354 9.689 21.651", "Si 5.518 5.531 23.037", "Si -1.360 9.697 24.429", "Ge -2.746 8.302 23.046", "Ge 1.349 1.367 24.432", "Si -0.033 2.757 25.822", "Si -1.364 1.373 27.217", "Ge 2.805 5.535 25.821", "Ge 1.354 4.148 27.205", "Si -0.034 5.550 28.578", "Ge -2.742 2.758 28.618", "Si -1.362 9.683 18.875", "Ge 1.354 1.362 18.874", "Si -0.029 2.751 20.263", "Si -1.362 1.365 21.648", "Ge 2.802 5.523 20.263", "Ge 1.354 4.139 21.656", "Si -0.031 5.529 23.046", "Si -1.365 4.140 24.431", "Ge -2.745 2.753 23.038", "Ge 1.356 6.920 24.431", "Si -0.026 8.314 25.817", "Si -1.363 6.923 27.187", "Ge -2.753 5.525 25.819", "Ge 1.352 9.695 27.227", "Si 5.511 5.539 28.615", "Ge -2.743 8.301 28.581", "Si -1.349 4.174 29.978", "Ge 1.338 6.918 29.994", "Si -0.038 8.316 31.386", "Si -1.367 6.929 32.778", "Ge -2.742 5.541 31.379", "Ge 1.355 9.706 32.771", "Si -0.046 0.081 34.066", "Si 4.239 4.278 35.501", "Ge -2.695 8.297 34.242", "Ge 1.319 1.363 35.595", "Si 0.000 2.793 37.016", "Ge 2.780 5.544 36.977", "Si -1.378 9.682 29.986", "Ge 1.362 1.386 29.989", "Si -0.005 2.806 31.364", "Si -1.366 1.388 32.647", "Ge 2.767 5.500 31.374", "Ge 1.348 4.147 32.866", "Si -0.097 5.554 34.225", "Si -1.397 4.051 35.541", "Ge 2.817 8.243 34.088", "Ge 1.342 6.957 35.579", "Si 0.414 8.819 36.805", "Ge -3.251 5.007 36.818", "Ti 1.372 9.676 39.329", "Ti -0.823 8.578 43.480", "Si 1.387 9.680 44.101", "Si -0.865 8.562 38.808", "Si 0.834 8.005 41.447", "Si -0.272 10.240 41.442", "Ti -3.046 7.458 39.523", "Ti 0.282 0.792 43.486", "Si -3.049 7.454 44.080", "Si 0.173 0.846 38.847", "Si -3.610 5.803 41.442", "Si 0.833 2.465 41.477", "Ti -0.785 3.019 39.524", "Ti 2.491 7.469 43.488", "Si -0.835 3.016 44.086", "Si 2.590 7.430 38.870", "Si 4.160 6.902 41.475", "Si -2.504 3.566 41.447", "Ti 3.556 5.240 39.526", "Ti 1.388 4.129 43.513", "Si 3.609 5.245 44.085", "Si 1.386 4.123 38.400", "Si 3.037 3.569 41.476", "Si 1.943 5.793 41.482", "Ti 0.274 6.353 39.535", "Ti -1.952 5.231 43.478", "Si 0.273 6.354 44.080", "Si -1.919 5.229 38.910", "Si -0.261 4.691 41.480", "Si -1.388 6.906 41.473", "Ti -3.608 5.793 46.298", "Si -0.280 10.235 45.687", "Ti 3.052 3.575 46.294", "Si 0.834 2.462 45.677", "Ti -0.277 4.685 46.294", "Si -2.495 3.575 45.687", "Ti 4.161 6.905 46.295", "Si 1.940 5.799 45.677", "Ti 0.832 8.016 46.297", "Si -1.388 6.904 45.679", "Ti -0.278 10.235 50.282", "Si -3.607 5.796 50.946", "Si 1.387 9.679 48.298", "Si 0.278 0.801 48.299", "Ti -3.052 7.461 53.073", "Si 0.277 0.802 52.583", "Si -3.607 5.796 55.065", "Si 0.832 2.467 55.065", "Ti 0.832 2.466 50.280", "Si 3.051 3.576 50.946", "Si -3.052 7.460 48.296", "Si 1.387 4.131 48.296", "Ti 3.606 5.241 53.073", "Si 1.387 4.131 52.585", "Si 3.051 3.577 55.065", "Si 1.942 5.796 55.065", "Ti -2.498 3.576 50.282", "Si -0.278 4.686 50.946", "Si -0.832 3.021 48.296", "Si -1.941 5.240 48.298", "Ti 0.277 6.351 53.073", "Si -1.943 5.241 52.583", "Si -0.278 4.686 55.065", "Si -1.388 6.906 55.065", "Ti 1.942 5.795 50.280", "Si 4.161 6.905 50.946", "Si 3.606 5.241 48.296", "Si 2.496 7.460 48.298", "Ti -0.833 3.022 53.073", "Si 2.496 7.461 52.583", "Si 4.161 6.906 55.065", "Si -2.498 3.576 55.065", "Ti -1.388 6.905 50.281", "Si 0.832 8.015 50.946", "Si 0.277 6.350 48.295", "Si -0.834 8.570 48.298", "Ti 1.387 9.680 53.073", "Si -0.833 8.570 52.583", "Si 0.832 8.016 55.065", "Si -0.278 10.235 55.065"], "doped": ["Si -1.582 3.877 7.732", "Ge 1.146 6.705 7.687", "Si -0.002 8.294 9.041", "Si -1.344 6.915 10.413", "Ge -2.709 5.556 8.988", "Ge -4.163 4.166 10.388", "Si -0.034 11.055 11.789", "Si -1.369 9.676 13.177", "Ge -2.753 8.295 11.784", "Ge 1.343 1.361 13.171", "Si -0.038 2.747 14.566", "Si 4.175 6.914 15.954", "Ge 2.796 5.527 14.559", "Ge 1.344 4.143 15.949", "Si -0.042 5.531 17.339", "Ge -2.758 2.758 17.341", "Si -1.583 9.426 7.732", "Ge 1.146 1.156 7.687", "Si -0.001 2.745 9.041", "Si -1.344 1.366 10.412", "Ge 2.839 5.557 8.987", "Ge 1.386 4.166 10.388", "Si -0.034 5.507 11.790", "Si -1.369 4.127 13.177", "Ge 2.796 8.295 11.783", "Ge 1.343 6.910 13.171", "Si -0.038 8.296 14.566", "Si -1.373 6.914 15.951", "Ge -2.754 5.526 14.559", "Ge 1.344 9.692 15.950", "Si -0.042 11.080 17.341", "Ge -2.758 8.307 17.338", "H -2.648 2.873 7.503", "H -1.130 4.266 6.372", "H 0.110 5.599 7.456", "H 1.552 7.171 6.290", "H -2.649 8.422 7.502", "H -1.129 9.815 6.372", "H -5.438 5.599 7.458", "H 1.552 1.621 6.290", "Si -1.376 4.150 18.729", "Ge 1.337 6.923 18.729", "Si -0.048 8.313 20.119", "Si -1.382 6.931 21.510", "Ge -2.761 5.541 20.117", "Ge 1.335 9.707 21.503", "Si 5.498 5.549 22.889", "Si -1.381 9.719 24.282", "Ge -2.767 8.321 22.902", "Ge 1.325 1.387 24.286", "Si -0.061 2.777 25.675", "Si -1.391 1.398 27.077", "Ge 2.784 5.559 25.673", "Ge 1.327 4.173 27.048", "Si -0.058 5.574 28.422", "Ge -2.774 2.785 28.480", "Si -1.378 9.696 18.729", "Ge 1.339 1.376 18.728", "Si -0.045 2.766 20.117", "Si -1.382 1.382 21.501", "Ge 2.785 5.538 20.117", "Ge 1.334 4.157 21.511", "Si -0.051 5.547 22.901", "Si -1.390 4.160 24.283", "Ge -2.766 2.771 22.889", "Ge 1.334 6.943 24.284", "Si -0.049 8.337 25.670", "Si -1.390 6.948 27.037", "Ge -2.779 5.545 25.673", "Ge 1.324 9.719 27.084", "Si 5.484 5.564 28.475", "Ge -2.776 8.328 28.424", "Si -1.371 4.208 29.827", "Ge 1.301 6.938 29.850", "Si -0.090 8.335 31.233", "Si -1.406 6.969 32.673", "Ge -2.753 5.585 31.228", "Ge 1.323 9.735 32.565", "Si -0.046 0.101 33.875", "Si 4.260 4.314 35.317", "Ge -2.763 8.336 34.140", "Ge 1.236 1.375 35.475", "Si -0.351 2.622 36.835", "Ge 3.052 5.827 36.795", "Si -1.418 9.706 29.833", "Ge 1.337 1.420 29.843", "Si -0.036 2.838 31.217", "Si -1.398 1.418 32.499", "Ge 2.734 5.524 31.231", "Ge 1.309 4.178 32.728", "Si -0.119 5.583 34.106", "Si -1.496 4.087 35.357", "Ge 2.752 8.284 33.896", "Ge 1.336 7.003 35.440", "Si 0.368 8.847 36.678", "Ge -3.275 5.049 36.719", "Ti 1.394 9.666 39.419", "Ti -0.821 8.566 43.495", "Si 1.395 9.673 44.094", "Si -0.820 8.555 38.690", "Si 0.844 8.001 41.458", "Si -0.261 10.227 41.456", "Ti -3.003 7.428 39.511", "Ti 0.291 0.788 43.489", "Si -3.043 7.448 44.082", "Si 0.253 0.824 39.007", "Si -3.596 5.786 41.455", "Si 0.846 2.457 41.467", "Ti -0.824 2.998 39.501", "Ti 2.499 7.458 43.493", "Si -0.826 3.008 44.086", "Si 2.553 7.414 38.918", "Si 4.173 6.894 41.479", "Si -2.494 3.559 41.454", "Ti 3.615 5.242 39.523", "Ti 1.395 4.122 43.506", "Si 3.615 5.237 44.082", "Sb 1.399 4.118 38.070", "Si 3.055 3.567 41.454", "Si 1.951 5.785 41.468", "Ti 0.259 6.366 39.517", "Ti -1.935 5.225 43.491", "Si 0.283 6.345 44.081", "Si -1.931 5.232 38.776", "Si -0.260 4.677 41.455", "Si -1.378 6.896 41.473", "Ti -3.602 5.789 46.298", "Si -0.273 10.228 45.684", "Ti 3.058 3.571 46.297", "Si 0.840 2.458 45.679", "Ti -0.272 4.679 46.297", "Si -2.489 3.569 45.685", "Ti 4.168 6.899 46.297", "Si 1.948 5.791 45.677", "Ti 0.838 8.010 46.298", "Si -1.381 6.898 45.679", "Ti -0.275 10.232 50.282", "Si -3.605 5.794 50.946", "Si 1.391 9.675 48.298", "Si 0.282 0.797 48.298", "Ti -3.052 7.461 53.073", "Si 0.278 0.801 52.583", "Si -3.607 5.796 55.065", "Si 0.832 2.467 55.065", "Ti 0.835 2.464 50.281", "Si 3.053 3.574 50.946", "Si -3.048 7.456 48.296", "Si 1.392 4.127 48.296", "Ti 3.606 5.241 53.073", "Si 1.387 4.131 52.583", "Si 3.051 3.577 55.065", "Si 1.942 5.796 55.065", "Ti -2.495 3.574 50.282", "Si -0.276 4.684 50.946", "Si -0.828 3.017 48.296", "Si -1.937 5.236 48.297", "Ti 0.277 6.351 53.073", "Si -1.942 5.241 52.583", "Si -0.278 4.686 55.065", "Si -1.388 6.906 55.065", "Ti 1.945 5.793 50.281", "Si 4.163 6.904 50.946", "Si 3.611 5.237 48.297", "Si 2.500 7.456 48.298", "Ti -0.833 3.022 53.073", "Si 2.497 7.460 52.583", "Si 4.161 6.906 55.065", "Si -2.498 3.576 55.065", "Ti -1.385 6.903 50.282", "Si 0.834 8.013 50.945", "Si 0.281 6.346 48.296", "Si -0.829 8.566 48.297", "Ti 1.387 9.680 53.073", "Si -0.832 8.570 52.582", "Si 0.832 8.016 55.065", "Si -0.278 10.235 55.065"]}, "notes_on_the_results": {"warnings": ["On some of the other sites r²SCAN's Fermi level reaches a band edge, which limits their shifts.", "In r²SCAN a site about halfway to the interior of Si₀.₅Ge₀.₅ differs from the like site there by −0.16 eV, so that reference depends on its depth or its neighbours.", "In r²SCAN the segregation energy from Si₀.₅Ge₀.₅ changes by +0.17 eV at the lower density, so the main value isn't a lone dopant's."]}, "run_times": ["r²SCAN relaxation in our DFT code, 39 runs (176 to 177 atoms): 302 to 956 s each on 16 vCPUs (AMD EPYC).", "search of the dopant's sites with the learned potential PET-MAD (176 atoms): 834 s on 16 vCPUs (Intel Xeon).", "r²SCAN single point in our DFT code, 30 runs (2 to 176 atoms): 5 to 782 s each on 16 vCPUs (AMD EPYC, Intel Xeon).", "HSE06 single point in our DFT code, 6 runs (176 atoms): 383 to 798 s each on 60 vCPUs (AMD EPYC, Intel Xeon).", "HSE06 single point in our DFT code, 6 runs (176 atoms): 127 to 231 s each on 32 vCPUs (AMD EPYC).", "HSE06 single point in our DFT code, 2 runs (2 atoms): 6 to 7 s each on 16 vCPUs (AMD EPYC).", "r²SCAN relaxation in our DFT code, 5 runs (352 atoms): 294 to 683 s each on 32 vCPUs (AMD EPYC).", "r²SCAN single point in our DFT code, 4 runs (352 atoms): 255 to 591 s each on 32 vCPUs (AMD EPYC).", "r²SCAN band edges of a bulk crystal in our DFT code, 2 runs (4 atoms): 8 to 9 s each on 16 vCPUs (AMD EPYC).", "HSE06 band edges of a bulk crystal in our DFT code (4 atoms): 20 s on 16 vCPUs (AMD EPYC)."]}